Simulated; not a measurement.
{"formula": "CaGe(PO4)2", "space_group": "C2/m", "property": "dielectric response", "method": {"name": "r²SCAN perturbation theory, at 0 K", "program": "dft", "known_error": "In our tests against measurements, in r²SCAN, electronic permittivities of main-group and closed-shell compounds were typically 4% too high (65 crystals)."}, "notes": ["The indices and the reflectance, at normal incidence, hold well below the gap and above the vibrations, and the polarisability is by Clausius and Mossotti's relation. A single permittivity is a mean over directions, and the single index and the reflectance follow from the mean electronic permittivity. The principal indices are listed lowest first, and the birefringence is their spread.", "Tensors have x along a and y in the plane of a and b, and a Born tensor is that of the atom at its site's listed position, with a row for each direction of the field. An element's sites are numbered in the structure's order.", "The listed frequencies are harmonic, at Γ and transverse, with each degenerate set given once. Stability away from Γ wasn't calculated.", "The remaining notes are on the crystal's structure and ground state.", "A measured crystal that otherwise matches it is reported with a distortion to a lower symmetry, which the calculated one lacks.", "The gap in r²SCAN is typically 20 to 30% too narrow, by our tests."], "caution": "Some of these results are doubtful; see the notes after them.", "values": {"static_permittivity": null, "electronic_permittivity": 2.87, "ionic_permittivity": null, "refractive_index": 1.69, "principal_refractive_indices": [1.678, 1.698, 1.703], "birefringence": 0.025, "reflectance_below_the_gap": 0.066, "electronic_polarisability_Å3_per_formula_unit": 12.7, "static_permittivity_tensor": null, "electronic_permittivity_tensor": [[2.85, 0, -0.04], [0, 2.88, 0], [-0.04, 0, 2.86]], "born_charges_e": [{"site": "Ca", "mean": 2.57, "tensor": [[2.48, 0, 0.06], [0, 2.35, 0], [-0.28, 0, 2.87]]}, {"site": "Ge", "mean": 4.25, "tensor": [[4.39, 0, -0.62], [0, 4.52, 0], [0.49, 0, 3.83]]}, {"site": "P", "mean": 3.62, "tensor": [[3.56, 0, 0.44], [0, 3.91, 0], [-0.34, 0, 3.39]]}, {"site": "O1", "mean": -1.71, "tensor": [[-2.36, 0, -0.89], [0, -1.15, 0], [-0.63, 0, -1.63]]}, {"site": "O2", "mean": -1.63, "tensor": [[-1.67, 0, 0.35], [0, -1.25, 0], [0.52, 0, -1.96]]}, {"site": "O3", "mean": -1.85, "tensor": [[-1.48, -0.75, 0.19], [-0.76, -2.48, 0.33], [0.17, 0.35, -1.58]]}], "infrared_active_frequencies_cm-1": [23, 153, 174, 210, 266, 274, 298, 317, 425, 455, 492, 542, 575, 674, 943, 975, 1072, 1146], "permittivity_that_each_adds": null, "other_optical_frequencies_cm-1": [153, 190, 235, 239, 320, 404, 455, 509, 545, 565, 679, 915, 965, 1048, 1222], "highest_polar_longitudinal_frequency_cm-1": 1238}, "structure": {"cell": {"a": 7.742, "b": 5.112, "c": 6.992, "beta": 92.7}, "sites": [["Ca", "2a", 0, 0, 0], ["Ge", "2c", 0, 0, 0.5], ["P", "4i", 0.3635, 0, 0.7167], ["O", "4i", 0.2338, 0, 0.5452], ["O", "4i", 0.2937, 0, 0.913], ["O", "8j", 0.0208, 0.2514, 0.3021]], "relaxed_in": "r²SCAN", "starting_structure": "a calculated one from the Open Quantum Materials Database"}, "ground_state": {"method": "r²SCAN", "program": "dft", "energy_above_hull_meV_per_atom": 0, "magnetic_order": "none"}, "notes_on_the_results": {"notes": ["The static permittivity is too unsure to count as a result. A polar vibration, at 23 cm⁻¹, is too near zero to tell whether the crystal would distort, since for such a vibration a real frequency under 27 cm⁻¹ can't be told from an imaginary one. As calculated, the static permittivity would be 124 along b, and from 7.00 to 7.65 in the plane of a and c, with a mean of 46.3. The polar vibrations' mean frequency, weighted by what each adds and taken over inverse squares, is only roughly 24 cm⁻¹.", "The lowest optical vibration's kinetic energy is 62% Ca and 35% O, and the highest one's 57% O and 43% P.", "The structure's symmetry forbids piezoelectricity."]}, "run_times": {"this_property": ["r²SCAN DFPT Γ-point phonons, permittivity and Born charges with their ground state (12 atoms, 75 k-points, further k-points of its own for the field's response): 23 s on 16 vCPUs (Intel Xeon)."]}}